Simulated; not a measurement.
{"formula": "C14H8Cd3N10S6", "space_group": "P-1", "property": "relaxed structure and formation energy", "method": {"name": "r²SCAN+rVV10", "program": "dft", "known_error": "On molecular and organic crystals with hydrogen in our tests, none with a Hubbard U, it put 14 formation energies 0.1 eV per atom below their measured enthalpies, and made volumes 5% too small, on average. Its competing phases and elements may have used any of our builds. Put on one zero, their energies agreed within 0.13 meV per atom in nine of ten, but about one magnetic run in fifty ended in another state."}, "notes": ["The hull is built from a list of measured and predicted phases of these elements, in the same method. Most of those were relaxed by a learned potential and then loosely by DFT, which in a few left the potential's cell as it was.", "An organic compound can lie far above the hull and still keep, since its bonds change only over high barriers.", "The groups are judged by their atoms' distances, and leave out bonds to metals.", "A label such as Cd1 counts that element's sites, in the structure's order.", "The formation energy is relative to hcp Cd, graphite, N₂ molecules, H₂ molecules and orthorhombic S₈.", "Our list of phases has no other structure of this formula, so none was compared.", "The gap in r²SCAN+rVV10 is typically 20 to 30% too narrow, by our tests."], "values": {"formation_energy_eV_per_atom": 0.032, "energy_above_hull_meV_per_atom": 264, "cohesive_energy_eV_per_atom": 4.77, "band_gap_eV": 2.79, "gap_is_direct": false, "least_direct_gap_eV": 2.81, "density_g_per_cm3": 2.32, "volume_Å3_per_atom": 14.78, "magnetic_order": "none", "covalent_groups_of_non_metals_per_formula_unit": {"C4H4N2": 2, "CNS": 6}, "dimensions_of_bonding": 3, "is_polar": false, "nearest_neighbours_Å": {"C–H": 1.08, "C–N": 1.17, "C–S": 1.63, "Cd–N": 2.24}, "neighbours": {"Cd1 and Cd3": "4 N at 2.26 to 2.36 Å and 2 S at 2.73 to 2.75 Å [CdN₄S₂ octahedron, angles 84 to 96°]", "Cd2": "2 N at 2.24 Å (180° apart) and 4 S (2 at 2.75 and 2 at 2.76 Å) [CdN₂S₄ octahedron, angles 86 to 94°]", "C1 and C7": "1 H at 1.08 to 1.09 Å, 1 N at 1.34 Å and 1 C at 1.38 Å (N–C–C 121°)", "C2": "1 H at 1.08 Å and 2 C at 1.38 Å (C–C–C 117°)", "C3, C5 and C6": "1 N at 1.17 Å and 1 S at 1.63 to 1.64 Å (N–C–S 178 to 179°)", "C4": "1 H at 1.09 Å and 2 N at 1.33 Å (N–C–N 125°)", "N1 and N5": "2 C at 1.33 to 1.34 Å (118° apart) and 1 Cd at 2.34 to 2.36 Å", "N2, N3 and N4": "1 C at 1.17 Å and 1 Cd at 2.24 to 2.28 Å (C–N–Cd 146 to 161°)", "H1, H2, H3 and H4": "1 C at 1.08 to 1.09 Å", "S1": "1 C at 1.64 Å and 2 Cd at 2.75 and 2.76 Å", "S2 and S3": "1 C at 1.63 Å and 1 Cd at 2.73 to 2.75 Å (C–S–Cd 100 to 102°)"}, "lowest_mixture_of_other_formulas": [{"formula": "C", "share_of_atoms": 0.302}, {"formula": "(NH4)2S5", "space_group": "P2_1/c", "share_of_atoms": 0.22, "formation_energy_eV_per_atom": -0.3, "structure_is_from": "the Materials Project"}, {"formula": "C3H6N6", "space_group": "P2_1/c", "share_of_atoms": 0.195, "formation_energy_eV_per_atom": -0.23}, {"formula": "CdS", "space_group": "P6_3mc", "share_of_atoms": 0.146, "formation_energy_eV_per_atom": -0.786, "structure_is_from": "the Materials Project"}, {"formula": "N2", "space_group": "P4_2/mnm", "share_of_atoms": 0.137, "formation_energy_eV_per_atom": -0.047, "structure_is_from": "the Materials Project"}], "energy_above_that_mixture_meV_per_atom": 264}, "measured": ["Measured at an unlisted temperature: a = 6.913 Å, b = 9.246 Å, c = 10.661 Å, α = 108.16°, β = 91.35° and γ = 103.86° (Jess et al., Dalton transactions, 2012; COD 7017723). The relaxed volume is 3.0% smaller. In the measured cell, the relaxed fractional coordinates put every atom but H within 0.10 Å of its measured place, and every H within 0.21 Å. A measured place of H is often rough, above all where it was found with X-rays, which hardly see H and put it too near the atom that it is bonded to.", "Measured: volume 15.24 Å³/atom (293 K, diffraction)."], "structure": {"cell": {"a": 6.784, "b": 9.188, "c": 10.599, "alpha": 107.84, "beta": 91.27, "gamma": 104.22}, "sites": [["Cd", "1a", 0, 0, 0], ["Cd", "1e", 0.5, 0.5, 0], ["Cd", "1f", 0.5, 0, 0.5], ["C", "2i", 0.1277, 0.2928, 0.2889], ["C", "2i", 0.2127, 0.3683, 0.4198], ["C", "2i", 0.2471, 0.6643, 0.2517], ["C", "2i", 0.2642, 0.0863, 0.2784], ["C", "2i", 0.2621, 0.1377, 0.7741], ["C", "2i", 0.3074, 0.7693, 0.8991], ["C", "2i", 0.3213, 0.2897, 0.4752], ["N", "2i", 0.1525, 0.1514, 0.2187], ["N", "2i", 0.258, 0.882, 0.9607], ["N", "2i", 0.3006, 0.6025, 0.1493], ["N", "2i", 0.3268, 0.0632, 0.6824], ["N", "2i", 0.3473, 0.1493, 0.4043], ["H", "2i", 0.0378, 0.3454, 0.2387], ["H", "2i", 0.193, 0.4828, 0.4764], ["H", "2i", 0.2885, 0.9736, 0.2201], ["H", "2i", 0.3887, 0.338, 0.5782], ["S", "2i", 0.1662, 0.2415, 0.9002], ["S", "2i", 0.1685, 0.7476, 0.3935], ["S", "2i", 0.3728, 0.6129, 0.8095]], "relaxed_in": "r²SCAN+rVV10", "before_relaxation": {"source": "a measured one from the Crystallography Open Database", "space_group": "P-1", "cell": {"a": 6.913, "b": 9.246, "c": 10.661, "alpha": 108.16, "beta": 91.35, "gamma": 103.86}, "sites": [["Cd", "1a", 0, 0, 0], ["Cd", "1e", 0.5, 0.5, 0], ["Cd", "1f", 0.5, 0, 0.5], ["C", "2i", 0.1281, 0.2885, 0.2894], ["C", "2i", 0.2117, 0.3628, 0.4186], ["C", "2i", 0.2563, 0.6655, 0.2526], ["C", "2i", 0.2611, 0.0839, 0.2786], ["C", "2i", 0.2661, 0.1358, 0.7736], ["C", "2i", 0.3025, 0.765, 0.9006], ["C", "2i", 0.3181, 0.2856, 0.4732], ["N", "2i", 0.1516, 0.1477, 0.2184], ["N", "2i", 0.2471, 0.8733, 0.9579], ["N", "2i", 0.309, 0.6043, 0.1529], ["N", "2i", 0.3294, 0.0662, 0.6821], ["N", "2i", 0.3447, 0.146, 0.4035], ["H", "2i", 0.0533, 0.3374, 0.2503], ["H", "2i", 0.1967, 0.4615, 0.4672], ["H", "2i", 0.2812, 0.9872, 0.229], ["H", "2i", 0.3733, 0.332, 0.5613], ["S", "2i", 0.1729, 0.238, 0.9028], ["S", "2i", 0.1797, 0.7504, 0.3952], ["S", "2i", 0.3769, 0.6116, 0.8136]]}}, "notes_on_the_results": {"notes": ["DFT reaches this structure both by itself and after a learned potential has taken the relaxation's first steps. No distortion of lower symmetry was looked for, except any that an order of spins or orbitals brings, so the crystal may be unstable against one.", "Through its 4 N and 2 S, Cd1 shares corners with 2 Cd (Cd–S–Cd 130°). Through its 2 N and 4 S, Cd2 shares corners with 2 Cd (Cd–S–Cd 130°). Through its 4 N and 2 S, Cd3 shares no corner. That count leaves out C.", "No moments survive from a start with parallel spins.", "The band gap is indirect, from the zone-boundary point k = (0.5, 0, −0.5) to the zone-boundary point k = (0.5, −0.5, 0.5). The least direct gap lies at a point near k = (−0.5, 0.13, 0.17). Here k is in the reciprocal axes of the conventional cell."]}, "run_times": {"relaxation_and_ground_state": ["The learned potential PET-MAD, first guess at the structure, which DFT may not use (41 atoms): 23 s on 4 vCPUs (AMD EPYC).", "r²SCAN+rVV10 single point, 3 runs (41 atoms): from 17 s to 22 s (both of those: 24 k-points, spin-polarised) on 16 vCPUs (AMD EPYC), summing to 58 s.", "r²SCAN+rVV10 relaxation, 2 runs (41 atoms): 23 s (12 k-points, 8 steps) and 34 s (24 k-points, 9 steps) on 16 vCPUs (AMD EPYC).", "r²SCAN+rVV10 single point with band energies, 3 runs (41 atoms, 24 k-points): from 19 s (bands at 46 k-points) to 36 s (bands at 86 k-points) on 16 vCPUs (AMD EPYC), summing to 78 s.", "Together these used 53 vCPU-minutes."]}}